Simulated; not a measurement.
{"material": "Ni(001) on WSi-ended W₅Si₃(110) (W₅Si₃ structure)", "family": "metal films on ceramics with which they would react", "design": {"metal": "Ni(001)", "substrate": "W5Si3(110):WSi"}, "interface": "Ni(001) on WSi-ended W₅Si₃(110) (W₅Si₃ structure)", "metal_structure": "fcc", "model": "A clean film on a clean face, at 0 K. It is strained to a common cell with at least six of its atoms to a layer, and never to a smaller one or a multiple of that, even where the two lattices match, so it usually meets the face at many different sites. The work of adhesion is the work to part them, or twice the metal's surface energy if that is less. The contact angle follows from it by the Young–Dupré equation.", "method": "r²SCAN+rVV10 with PAW at 450 eV, in the DFT code. The learned potential PET-MAD searched for the face's reconstruction and the film's placing, and DFT relaxed the lowest that it found, with the ceramic's lower half held and the film's outer layers rigid. There is no dipole correction. Each material's crystal and surface energy, and an insulator's band edges, were calculated once beforehand, and aren't among this design's timed runs.", "check_against_measurements": {"summary": "This method failed its check. On 45 pairs that would react, changes in the work of adhesion were 1.3 J/m² from those of liquid drops, mostly read at second hand, where 0.45 was allowed and predicting none gives 0.94. Under half of the large changes had the right sign. The drops' works were divided by 0.78, for temperature. A real drop lies on the products of its reaction, while this film lies on the unreacted crystal. The angle was not scored, and the height and any barrier are unchecked.", "properties": {}}, "warnings": ["This face's ending names its highest atoms, or an ionic crystal's highest cation, which needn't make up its whole outer plane.", "The pair was screened for reactions by a potential with no spin, which can miss this metal's."], "work_of_adhesion_J_per_m2": 5.12, "work_to_part_J_per_m2": 5.12, "work_to_part_before_sides_relax_J_per_m2": 5.54, "work_to_part_by_PET_MAD_J_per_m2": 4.74, "given_back_as_sides_relax_J_per_m2": {"film": 0.26, "ceramic": 0.16}, "contact_angle_degrees": 41, "metal_surface_energy_J_per_m2": 2.91, "ceramic_surface_energy_mean_of_both_faces_J_per_m2": 2.75, "first_layer_above_highest_ceramic_atom_angstrom": 1.56, "first_layer_to_nearest_ceramic_atom": {"Ni–W": {"least_angstrom": 2.37, "mean_angstrom": 2.46, "film_atoms": 16, "film_atoms_near_the_least": 16, "near_means_within_angstrom": 0.35}, "Ni–Si": {"least_angstrom": 2.25, "mean_angstrom": 2.84, "film_atoms": 16, "film_atoms_near_the_least": 8, "near_means_within_angstrom": 0.35}}, "in_the_top_angstrom_of_a_cell_of_the_bare_face": "1 Si and 2 W", "area_angstrom2": 100.4, "film_principal_strains": [0.0386, 0.0058], "angle_as_laid_between_film_shortest_in_plane_bond_and_face_shortest_repeat_degrees": 0.0, "k_mesh": [5, 2, 1], "crystals": ["W₅Si₃ is indexed in I4/mcm, with a = 9.601 Å, c = 4.930 Å, as DFT relaxed it. It started from the Materials Project's entry mp-31219, which PET-MAD relaxed first."], "structure_relaxed_by_PET_MAD": {"cell_angstrom": [[1.683, -4.634, 0.0], [19.984, 4.634, 0.0], [0.0, 0.0, 30.346]], "elements": ["W", "W", "W", "W", "W", "W", "Si", "Si", "Si", "W", "W", "W", "W", "W", "W", "Si", "Si", "Si", "Si", "Si", "Si", "W", "W", "W", "W", "W", "W", "W", "W", "W", "W", "W", "W", "Si", "Si", "Si", "W", "W", "W", "W", "W", "W", "Si", "Si", "Si", "Si", "Si", "Si", "W", "W", "W", "W", "W", "W", "Si", "Si", "Si", "W", "W", "W", "W", "W", "W", "Si", "Si", "Si", "Si", "Si", "Si", "W", "W", "W", "W", "W", "W", "W", "W", "W", "W", "W", "W", "Si", "Si", "Si", "W", "W", "W", "W", "W", "W", "Si", "Si", "Si", "Si", "Si", "Si", "Ni", "Ni", "Ni", "Ni", "Ni", "Ni", "Ni", "Ni", "Ni", "Ni", "Ni", "Ni", "Ni", "Ni", "Ni", "Ni", "Ni", "Ni", "Ni", "Ni", "Ni", "Ni", "Ni", "Ni", "Ni", "Ni", "Ni", "Ni", "Ni", "Ni", "Ni", "Ni", "Ni", "Ni", "Ni", "Ni", "Ni", "Ni", "Ni", "Ni", "Ni", "Ni", "Ni", "Ni", "Ni", "Ni", "Ni", "Ni", "Ni", "Ni", "Ni", "Ni", "Ni", "Ni", "Ni", "Ni", "Ni", "Ni", "Ni", "Ni", "Ni", "Ni", "Ni", "Ni"], "positions_angstrom": [[16.221, 0.64, 17.956], [3.732, -3.891, 17.96], [8.99, 0.637, 17.924], [18.78, 1.57, 17.961], [6.292, -2.965, 17.961], [11.842, 1.672, 17.924], [16.823, 3.481, 18.032], [4.008, -1.172, 18.031], [11.257, -1.165, 18.201], [19.088, 4.311, 17.19], [6.327, -0.327, 17.092], [13.558, -0.323, 17.171], [14.501, 2.641, 17.09], [1.741, -1.988, 17.184], [8.954, -1.994, 17.168], [15.456, 0.364, 15.636], [2.711, -4.267, 15.717], [8.242, 0.369, 15.616], [19.798, 1.946, 15.717], [7.053, -2.682, 15.638], [12.584, 1.951, 15.615], [17.197, 2.317, 15.679], [4.462, -2.308, 15.679], [11.67, -2.31, 15.76], [18.045, -0.011, 15.676], [3.631, -0.0, 15.675], [10.838, -0.006, 15.755], [14.553, 2.661, 14.311], [1.789, -1.974, 14.368], [9.023, -1.968, 14.332], [19.037, 4.291, 14.369], [6.272, -0.345, 14.313], [13.484, -0.348, 14.332], [16.803, 3.473, 13.393], [4.027, -1.166, 13.393], [11.256, -1.164, 13.424], [18.919, 1.624, 13.312], [6.153, -3.012, 13.276], [11.677, 1.618, 13.286], [16.359, 0.694, 13.277], [3.593, -3.943, 13.312], [9.152, 0.699, 13.287], [1.262, -3.475, 12.305], [6.806, 1.163, 12.286], [14.02, 1.155, 12.285], [0.42, -1.159, 12.305], [7.649, -1.158, 12.286], [14.859, -1.158, 12.286], [15.512, 3.01, 11.274], [2.75, -1.624, 11.274], [9.972, -1.624, 11.274], [18.076, 3.941, 11.274], [5.314, -0.693, 11.274], [12.537, -0.693, 11.274], [17.635, 1.159, 11.167], [4.873, -3.476, 11.167], [10.413, 1.159, 11.167], [19.884, 1.975, 10.247], [7.122, -2.659, 10.247], [12.662, 1.975, 10.247], [15.387, 0.342, 10.247], [2.625, -4.292, 10.247], [8.164, 0.342, 10.247], [14.646, 2.696, 8.897], [1.884, -1.939, 8.897], [9.106, -1.939, 8.897], [18.942, 4.256, 8.897], [6.18, -0.378, 8.897], [13.403, -0.378, 8.897], [18.053, 0.008, 8.89], [3.608, 0.008, 8.89], [10.831, 0.008, 8.89], [17.218, 2.309, 8.89], [4.456, -2.325, 8.89], [9.996, 2.309, 8.89], [15.428, 0.357, 7.539], [2.666, -4.277, 7.539], [8.205, 0.357, 7.539], [19.843, 1.96, 7.539], [7.081, -2.674, 7.539], [12.621, 1.96, 7.539], [17.635, 1.159, 6.473], [4.873, -3.475, 6.473], [10.413, 1.159, 6.473], [18.075, 3.94, 6.581], [5.313, -0.694, 6.581], [12.535, -0.694, 6.581], [15.514, 3.012, 6.581], [2.752, -1.622, 6.581], [9.974, -1.622, 6.581], [0.421, -1.159, 5.501], [7.643, -1.159, 5.501], [14.866, -1.159, 5.501], [1.263, -3.476, 5.5], [6.803, 1.159, 5.5], [14.025, 1.159, 5.5], [10.525, -2.697, 19.892], [11.394, -5.099, 19.888], [13.673, -4.271, 19.888], [15.93, -3.375, 19.404], [18.545, -2.457, 19.829], [20.962, -1.525, 19.715], [23.214, -0.806, 19.712], [25.631, 0.13, 19.83], [28.255, 1.055, 19.404], [12.801, -1.868, 19.892], [15.101, -1.101, 19.405], [17.699, -0.127, 19.829], [21.832, -3.931, 19.715], [24.02, -3.036, 19.71], [26.476, -2.199, 19.831], [29.076, -1.222, 19.406], [8.801, -2.054, 21.424], [9.649, -4.37, 21.41], [12.097, -3.482, 21.523], [14.544, -2.592, 21.409], [16.822, -1.764, 21.373], [19.32, -0.857, 21.468], [21.688, 0.002, 21.472], [24.018, 0.849, 21.454], [26.534, 1.763, 21.348], [12.938, -5.798, 21.586], [15.392, -4.906, 21.423], [17.644, -4.088, 21.352], [20.156, -3.176, 21.456], [22.488, -2.33, 21.471], [24.852, -1.471, 21.467], [27.354, -0.562, 21.372], [10.479, -2.757, 23.113], [11.32, -5.075, 23.113], [13.713, -4.206, 23.113], [16.106, -3.337, 23.113], [18.499, -2.468, 23.113], [20.892, -1.599, 23.113], [23.285, -0.73, 23.113], [25.678, 0.139, 23.113], [28.07, 1.008, 23.113], [12.872, -1.888, 23.113], [15.264, -1.02, 23.113], [17.657, -0.151, 23.113], [21.733, -3.916, 23.113], [24.126, -3.047, 23.113], [26.519, -2.178, 23.113], [28.912, -1.309, 23.113], [8.862, -2.033, 24.846], [9.703, -4.35, 24.846], [12.096, -3.482, 24.846], [14.489, -2.613, 24.846], [16.882, -1.744, 24.846], [19.274, -0.875, 24.846], [21.667, -0.006, 24.846], [24.06, 0.863, 24.846], [26.453, 1.732, 24.846], [12.937, -5.799, 24.846], [15.33, -4.93, 24.846], [17.723, -4.061, 24.846], [20.116, -3.192, 24.846], [22.509, -2.323, 24.846], [24.902, -1.454, 24.846], [27.294, -0.585, 24.846]]}, "structure_relaxed_by_DFT": {"cell_angstrom": [[1.683, -4.634, 0.0], [19.984, 4.634, 0.0], [0.0, 0.0, 30.346]], "elements": ["W", "W", "W", "W", "W", "W", "Si", "Si", "Si", "W", "W", "W", "W", "W", "W", "Si", "Si", "Si", "Si", "Si", "Si", "W", "W", "W", "W", "W", "W", "W", "W", "W", "W", "W", "W", "Si", "Si", "Si", "W", "W", "W", "W", "W", "W", "Si", "Si", "Si", "Si", "Si", "Si", "W", "W", "W", "W", "W", "W", "Si", "Si", "Si", "W", "W", "W", "W", "W", "W", "Si", "Si", "Si", "Si", "Si", "Si", "W", "W", "W", "W", "W", "W", "W", "W", "W", "W", "W", "W", "Si", "Si", "Si", "W", "W", "W", "W", "W", "W", "Si", "Si", "Si", "Si", "Si", "Si", "Ni", "Ni", "Ni", "Ni", "Ni", "Ni", "Ni", "Ni", "Ni", "Ni", "Ni", "Ni", "Ni", "Ni", "Ni", "Ni", "Ni", "Ni", "Ni", "Ni", "Ni", "Ni", "Ni", "Ni", "Ni", "Ni", "Ni", "Ni", "Ni", "Ni", "Ni", "Ni", "Ni", "Ni", "Ni", "Ni", "Ni", "Ni", "Ni", "Ni", "Ni", "Ni", "Ni", "Ni", "Ni", "Ni", "Ni", "Ni", "Ni", "Ni", "Ni", "Ni", "Ni", "Ni", "Ni", "Ni", "Ni", "Ni", "Ni", "Ni", "Ni", "Ni", "Ni", "Ni"], "positions_angstrom": [[16.234, 0.649, 17.906], [3.752, -3.885, 17.921], [9.031, 0.656, 17.877], [18.758, 1.564, 17.921], [6.276, -2.968, 17.904], [11.79, 1.656, 17.876], [16.851, 3.494, 17.982], [3.973, -1.182, 17.981], [11.255, -1.161, 18.126], [19.09, 4.309, 17.114], [6.345, -0.319, 17.09], [13.586, -0.314, 17.222], [14.48, 2.633, 17.092], [1.733, -1.996, 17.113], [8.923, -2.008, 17.22], [15.431, 0.357, 15.618], [2.728, -4.255, 15.687], [8.244, 0.371, 15.604], [19.776, 1.934, 15.686], [7.078, -2.675, 15.617], [12.582, 1.946, 15.605], [17.177, 2.307, 15.644], [4.487, -2.299, 15.643], [11.671, -2.306, 15.701], [18.021, -0.021, 15.644], [3.648, 0.007, 15.644], [10.838, -0.015, 15.701], [14.555, 2.662, 14.305], [1.795, -1.971, 14.362], [9.037, -1.964, 14.319], [19.029, 4.286, 14.36], [6.271, -0.346, 14.304], [13.472, -0.355, 14.32], [16.797, 3.476, 13.376], [4.028, -1.16, 13.376], [11.255, -1.16, 13.398], [18.926, 1.627, 13.318], [6.164, -3.008, 13.278], [11.687, 1.621, 13.286], [16.345, 0.689, 13.278], [3.583, -3.945, 13.319], [9.14, 0.695, 13.285], [1.262, -3.476, 12.3], [6.807, 1.162, 12.283], [14.019, 1.154, 12.284], [0.421, -1.159, 12.3], [7.65, -1.158, 12.283], [14.859, -1.159, 12.284], [15.512, 3.01, 11.274], [2.75, -1.624, 11.274], [9.972, -1.624, 11.274], [18.076, 3.941, 11.274], [5.314, -0.693, 11.274], [12.537, -0.693, 11.274], [17.635, 1.159, 11.167], [4.873, -3.476, 11.167], [10.413, 1.159, 11.167], [19.884, 1.975, 10.247], [7.122, -2.659, 10.247], [12.662, 1.975, 10.247], [15.387, 0.342, 10.247], [2.625, -4.292, 10.247], [8.164, 0.342, 10.247], [14.646, 2.696, 8.897], [1.884, -1.939, 8.897], [9.106, -1.939, 8.897], [18.942, 4.256, 8.897], [6.18, -0.378, 8.897], [13.403, -0.378, 8.897], [18.053, 0.008, 8.89], [3.608, 0.008, 8.89], [10.831, 0.008, 8.89], [17.218, 2.309, 8.89], [4.456, -2.325, 8.89], [9.996, 2.309, 8.89], [15.428, 0.357, 7.539], [2.666, -4.277, 7.539], [8.205, 0.357, 7.539], [19.843, 1.96, 7.539], [7.081, -2.674, 7.539], [12.621, 1.96, 7.539], [17.635, 1.159, 6.473], [4.873, -3.475, 6.473], [10.413, 1.159, 6.473], [18.075, 3.94, 6.581], [5.313, -0.694, 6.581], [12.535, -0.694, 6.581], [15.514, 3.012, 6.581], [2.752, -1.622, 6.581], [9.974, -1.622, 6.581], [0.421, -1.159, 5.501], [7.643, -1.159, 5.501], [14.866, -1.159, 5.501], [1.263, -3.476, 5.5], [6.803, 1.159, 5.5], [14.025, 1.159, 5.5], [10.526, -2.68, 19.846], [11.405, -5.097, 19.845], [13.669, -4.277, 19.844], [15.935, -3.374, 19.403], [18.497, -2.46, 19.799], [20.963, -1.524, 19.689], [23.217, -0.797, 19.689], [25.684, 0.14, 19.797], [28.242, 1.054, 19.402], [12.791, -1.86, 19.846], [15.106, -1.093, 19.402], [17.658, -0.151, 19.798], [21.833, -3.921, 19.689], [24.029, -3.033, 19.69], [26.522, -2.169, 19.797], [29.072, -1.227, 19.401], [8.817, -2.046, 21.396], [9.659, -4.364, 21.377], [12.098, -3.478, 21.48], [14.537, -2.593, 21.377], [16.812, -1.766, 21.365], [19.326, -0.853, 21.43], [21.694, 0.007, 21.443], [24.034, 0.857, 21.403], [26.548, 1.77, 21.336], [12.939, -5.795, 21.56], [15.378, -4.91, 21.396], [17.63, -4.092, 21.335], [20.146, -3.177, 21.403], [22.485, -2.328, 21.444], [24.854, -1.468, 21.43], [27.368, -0.556, 21.365], [10.48, -2.754, 23.1], [11.322, -5.071, 23.1], [13.715, -4.202, 23.1], [16.108, -3.333, 23.1], [18.5, -2.464, 23.1], [20.893, -1.595, 23.1], [23.286, -0.726, 23.1], [25.679, 0.143, 23.1], [28.072, 1.012, 23.1], [12.873, -1.885, 23.1], [15.266, -1.016, 23.1], [17.659, -0.147, 23.1], [21.735, -3.912, 23.1], [24.128, -3.044, 23.1], [26.521, -2.174, 23.1], [28.914, -1.306, 23.1], [8.863, -2.03, 24.833], [9.705, -4.347, 24.833], [12.098, -3.478, 24.833], [14.49, -2.609, 24.833], [16.883, -1.74, 24.833], [19.276, -0.871, 24.833], [21.669, -0.002, 24.833], [24.062, 0.867, 24.833], [26.455, 1.736, 24.833], [12.939, -5.795, 24.833], [15.332, -4.926, 24.833], [17.725, -4.057, 24.833], [20.118, -3.188, 24.833], [22.51, -2.319, 24.833], [24.903, -1.45, 24.833], [27.296, -0.582, 24.833]]}, "notes_on_the_results": {"warnings": ["By PET-MAD's energies of known phases, these two would react, by 0.29 eV an atom. This is their contact before any new phase has grown."]}, "run_times": ["search of a film's placings with PET-MAD (160 atoms): 144 s on 16 vCPUs (AMD EPYC).", "r²SCAN+rVV10 relaxation of a slab (160 atoms): 1,729 s on 60 vCPUs (Intel Xeon).", "r²SCAN+rVV10 relaxation of a slab, 5 runs (64 to 96 atoms): 86 to 5,405 s each on 16 vCPUs (Intel Xeon)."]}